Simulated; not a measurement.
{"formula": "CaRhSi", "space_group": "P4/nmm", "property": "relaxed structure and formation energy", "method": {"name": "r²SCAN", "program": "dft", "known_error": "On alloys and other crystals with few anions or none in our tests, it missed measured formation enthalpies by 0.05 eV per atom and volumes by 1.5% on average. Its competing phases and elements may have used any of our builds. Put on one zero, their energies agreed within 0.13 meV per atom in nine of ten, but about one magnetic run in fifty ended in another state."}, "notes": ["A learned potential took the relaxation's first steps, and DFT finished it. No distortion of lower symmetry was looked for, except any that an order of spins or orbitals brings, so the crystal may be unstable against one.", "The hull is built from a list of measured and predicted phases of these elements, in the same method. Most of those were relaxed by a learned potential and then loosely by DFT, which in a few left the potential's cell as it was.", "In our tests the cohesive energies of 22 transition metals missed by 0.4 eV per atom on average, and a compound carries its elements' errors in proportion.", "The states at the Fermi level are averaged over about 0.1 eV.", "The formation energy is relative to fcc Ca, fcc Rh and diamond Si.", "Our list of phases has no other structure of this formula, so none was compared."], "structure": {"origin_choice": 2, "cell": {"a": 4.11, "c": 6.932}, "sites": [["Ca", "2c", 0.25, 0.25, 0.3308], ["Rh", "2a", 0.75, 0.25, 0], ["Si", "2c", 0.25, 0.25, 0.8164]], "relaxed_in": "r²SCAN", "before_relaxation": {"source": "a calculated one from the Open Quantum Materials Database", "space_group": "P4/nmm", "origin_choice": 2, "cell": {"a": 4.13, "c": 6.957}, "sites": [["Ca", "2c", 0.25, 0.25, 0.333], ["Rh", "2a", 0.75, 0.25, 0], ["Si", "2c", 0.25, 0.25, 0.8138]]}}, "values": {"formation_energy_eV_per_atom": -0.893, "energy_above_hull_meV_per_atom": 12, "cohesive_energy_eV_per_atom": 4.96, "band_gap_eV": 0.0, "states_at_fermi_level_per_eV_per_atom": 0.45, "unenhanced_sommerfeld_coefficient_mJ_per_K2_per_mol_of_atoms": 1.07, "density_g_per_cm3": 4.85, "volume_Å3_per_atom": 19.52, "magnetic_order": "none", "dimensions_of_bonding": 3, "is_polar": false, "nearest_neighbours_Å": {"Rh–Si": 2.42, "Ca–Rh": 3.08}, "neighbours": {"Ca": "4 Rh at 3.08 Å, 6 Si (4 at 3.08, 1 at 3.37 and 1 at 3.57 Å) and 4 Ca at 3.74 Å", "Rh": "4 Si at 2.42 Å, 4 Rh at 2.91 Å and 4 Ca at 3.08 Å", "Si": "4 Rh at 2.42 Å and 5 Ca (4 at 3.08 and 1 at 3.37 Å) [1 more Ca at 3.57 Å]"}, "shortest_distances_of_other_pairs_Å": {"Si–Si": 3.86}, "lowest_mixture_of_other_formulas": [{"formula": "Ca3Rh2Si2", "space_group": "Pbcm", "share_of_atoms": 0.583, "formation_energy_eV_per_atom": -0.804, "structure_is_from": "Alexandria"}, {"formula": "CaRh2Si2", "space_group": "I4/mmm", "share_of_atoms": 0.417, "formation_energy_eV_per_atom": -1.046, "structure_is_from": "the Materials Project"}], "energy_above_that_mixture_meV_per_atom": 12}, "notes_on_the_results": {"notes": ["The relaxed crystal is itself among the listed phases, one built by analogy with a form of CaCoSi.", "No lower state came from starting with parallel or opposed spins."]}, "run_times": {"relaxation_and_ground_state": ["The learned potential PET-MAD, first guess at the structure, which DFT may not use (6 atoms): 10 s on 4 vCPUs (Intel Xeon).", "r²SCAN single point, 11 runs: from 5 s (6 atoms, 294 k-points, light settings) to 16 s (12 atoms, 144 k-points, spin-polarised, light settings) on 4 vCPUs (AMD EPYC), summing to 1.8 min.", "r²SCAN single point (12 atoms, 144 k-points, spin-polarised, light settings): 8 s on 16 vCPUs (AMD EPYC).", "r²SCAN relaxation (6 atoms, 384 k-points, 6 steps): 16 s on 4 vCPUs (AMD EPYC).", "r²SCAN single point with band energies (6 atoms, 384 k-points, bands at 175 k-points): 11 s on 4 vCPUs (AMD EPYC).", "Together these used 12 vCPU-minutes."]}}